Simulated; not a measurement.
{"formula": "Mg6Sb2PN", "space_group": "Fm-3m", "property": "spin–orbit splittings at the band edges", "method": {"name": "r²SCAN with spin–orbit coupling", "program": "dft", "known_error": "In our tests on 11 semiconductors with no atom heavier than tellurium, r²SCAN's split-off energies were typically 5% under the measured ones (in Carrier and Wei, arXiv:cond-mat/0403409), while its gaps are usually too narrow, and its spin splittings have had only one test against measurement (Sakano et al., arXiv:1205.3005)."}, "notes": ["The bands, and so the gap, were made self-consistent with spin–orbit coupling, with no atom moved.", "The crystal has an inversion, which with time reversal keeps every level twofold, so no band's spins are split.", "The remaining notes are on the crystal's structure and ground state.", "With spin–orbit coupling a gap in r²SCAN is usually too narrow, so it needn't be nearer the real one than the gap without."], "caution": "The crystal's structure or ground state is in some doubt; see the notes after the results.", "structure": {"cell": {"a": 9.176}, "sites": [["Mg", "24e", 0.2693, 0, 0], ["Sb", "8c", 0.25, 0.25, 0.25], ["P", "4a", 0, 0, 0], ["N", "4b", 0.5, 0.5, 0.5]], "relaxed_in": "r²SCAN", "starting_structure": "a calculated one from the Alexandria database"}, "values": {"r²SCAN_gap_without_the_coupling_eV": 1.1, "r²SCAN_gap_with_the_coupling_eV": 0.96, "valence_top_at": "Γ", "conduction_bottom_at": "Γ", "valence_split_off_energy_eV": 0.44, "valence_spin_splitting_meV": 0, "valence_spin_splitting_coefficient_α_eV_Å": 0, "conduction_spin_splitting_meV": 0, "conduction_spin_splitting_coefficient_α_eV_Å": 0}, "ground_state": {"method": "r²SCAN", "program": "dft", "energy_above_hull_meV_per_atom": 65, "magnetic_order": "none"}, "notes_on_the_results": {"notes": ["Without the coupling, the valence edge at Γ is a threefold level. With it, the edge there is fourfold, counting spins, and a twofold level lies 441 meV lower, which is the split-off energy.", "Without the coupling, the conduction edge isn't a threefold level that lies clear of the other bands, so it gets no split-off energy.", "The remaining notes are on the crystal's structure and ground state.", "Without spin–orbit coupling, a narrow gap in r²SCAN of a compound of Sb, Te, Hg or Tl can be too wide as well as too narrow."]}, "run_times": {"this_property": ["r²SCAN+SOC single point with band energies (10 atoms, 4×4×4 k-mesh, with a search for the band edges over many further k-points): 6 s on 16 vCPUs (AMD EPYC)."]}}